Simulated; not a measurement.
{"formula": "TlCdZnCl5", "space_group": "C2/c", "property": "Bader charges", "method": {"name": "r²SCAN+rVV10, with Bader's analysis of the density", "program": "our DFT code", "known_error": "In our tests on over 100 crystals, our DFT code's and VASP's mean charges of an element differed by 0.01 e in the median, and by about 0.3 e at most, in perchlorates, where our DFT code's match a calculation with all the electrons."}, "notes": ["A Bader charge is not an oxidation state: in a salt it's usually smaller, and in an alloy it also counts how the atoms share the space.", "Our own script averages the atoms' charges, and gives any maximum of the density on a bond between two like atoms of a non-metal or metalloid to those atoms.", "The values leave out spin–orbit coupling.", "The remaining notes are on the crystal's structure and ground state.", "Without spin–orbit coupling, the gap in r²SCAN+rVV10 of a halide of Tl or Pb is typically about 10% too narrow."], "values": {"mean_charges_e": {"Tl": 0.78, "Cd": 1.24, "Zn": 1.19, "Cl": -0.64}, "mean_basin_volumes_Å3": {"Tl": 31.2, "Cd": 16.1, "Zn": 12.6, "Cl": 30.8}}, "structure": {"cell": {"a": 8.66, "b": 11.681, "c": 9.148, "beta": 112.28}, "sites": [["Tl", "4e", 0, 0.3514, 0.25], ["Cd", "4a", 0, 0, 0], ["Zn", "4e", 0, 0.6852, 0.25], ["Cl", "4e", 0, 0.0854, 0.25], ["Cl", "8f", 0.1191, 0.2071, 0.6157], ["Cl", "8f", 0.1845, 0.4239, 0.9457]], "relaxed_in": "r²SCAN+rVV10", "starting_structure": "a calculated one from the Alexandria database"}, "ground_state": {"method": "r²SCAN+rVV10", "program": "our DFT code", "energy_above_hull_meV_per_atom": 26, "magnetic_order": "none"}, "run_times": {"this_property": ["Our DFT code, r²SCAN+rVV10 single point with Bader charges (16 atoms, 100 k-points): 27 s on 16 vCPUs (Intel Xeon)."]}}